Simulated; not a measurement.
{"material": "amorphous Sn₅₉In₄₁ oxide", "nominal_atomic_percent": {"In": 14.67, "O": 64.22, "Sn": 21.11}, "how_its_cells_were_made": "The learned potential PET-MAD-S 1.6 cooled 6 melts of about 100 atoms (starting temperature 3300 to 3800 K) at 73 to 250 K/ps, with its pressure corrected to DFT's, to 45% of their starting temperature, and then to 300 K in a few ps. VASP, in r²SCAN+rVV10 without spin, then relaxed each glass's atoms and volume at 0 K. Springs kept the hot anions from pairing. So fast a quench leaves more disorder than a real glass has, and the composition may really crystallise or unmix.", "cells": 6, "density": {"method": "The volume that VASP's r²SCAN+rVV10 gave after the learned potential's quench.", "known_error": "It was 4% from the measured density (root mean square) in 45 oxide glasses and dense films.", "g_per_cm3": 6.65}, "thermal_conductivity": {"method": "Calculated by the harmonic theory of Allen and Feldman, in r²SCAN+rVV10 without spin, by our plane-wave PAW DFT code. That relaxed each cell's atoms again at its volume, to 0.003 eV/Å, and found its force constants by perturbation theory, at 500 eV and Γ. They were interpolated to 4×4×4 wavevectors, with the long-ranged forces of the Born charges. A mode's diffusivity sums its couplings to the others by the heat flux, and we gave that sum's delta function a Gaussian's standard deviation of 1 to 1.1 meV, which is four spacings of the lower half of the modes. The modes have Bose–Einstein statistics, and the structure is frozen at every temperature. Anharmonicity, the long free paths of sound waves, any electrons' heat and a film's interfaces are left out.", "known_error": "It usually reads low, and it failed its check on films. For about 55 bulk oxide glasses at room temperature, it gave a median 0.8 of the measured value, and 0.65 to 1.1 for eight in ten. About a quarter of those were measured as diffusivities, which we multiplied by our own heat capacities. For 19 oxide and nitride films the median was 0.8 too, but that range was 0.5 to 1.6, and it predicted the changes between one laboratory's films no better than assuming none. In–Zn and In–Ga–Zn oxides read 0.45 to 0.75, and no oxide of Hf or Zr could be checked. Other temperatures are nearly unchecked, and the cold values can be much lower still, as Si₃N₄'s was at 100 K.", "numerical_tests": "In tests on three to fourteen oxide cells each, other k-points, a higher cutoff or HSE06 moved the value at 300 K by under 2%. Twice the atoms moved Al₂O₃'s by 2%, and SiO₂'s by −1 ± 8%. VASP's force constants, with our own sum, agreed within 3% in two cells.", "cautions": ["Some of these results are doubtful; see the notes after them."], "at_300_k_w_per_m_k": 0.786, "its_standard_error_over_the_cells": 0.01, "by_cell_at_300_k_w_per_m_k": {"1": 0.789, "2": 0.761, "3": 0.764, "4": 0.788, "5": 0.776, "6": 0.839}, "thermal_diffusivity_at_300_k_mm2_per_s": 0.322, "by_temperature_w_per_m_k": {"100 K": 0.433, "150 K": 0.572, "200 K": 0.67, "250 K": 0.738, "300 K": 0.786, "400 K": 0.845, "500 K": 0.876, "600 K": 0.895}, "notes_on_the_results": {"cautions": ["In cell 5, some interpolated modes away from Γ are imaginary, and are left out."]}}, "minimum_thermal_conductivity": {"method": "Cahill and Pohl's formula, for comparison, with the speeds of sound from Voigt's averages of VASP's r²SCAN+rVV10 elastic constants. For those a learned potential proposed how the ions follow a strain.", "known_error": "For about 75 oxides and nitrides, the value at 300 K was a median 1.0 times the measured one, and 0.7 to 1.6 for eight in ten. Such cells' Young's moduli average about a fifth under the measured ones, so the speeds are probably a tenth low.", "longitudinal_and_transverse_speeds_km_per_s": [5.1, 2.61], "at_300_k_w_per_m_k": 0.93, "at_high_temperature_w_per_m_k": 1.0}, "thermodynamics": {"method": "Our harmonic sums over the same r²SCAN+rVV10 modes of our DFT code, at constant volume.", "known_error": "They weren't checked against measurements. They leave out anharmonicity, expansion, the glass transition and the configurational entropy.", "heat_capacity_j_per_g_k": {"100 K": 0.158, "150 K": 0.233, "200 K": 0.292, "250 K": 0.335, "300 K": 0.367, "400 K": 0.407, "500 K": 0.429, "600 K": 0.443}, "vibrational_entropy_at_300_k_j_per_k_and_mole_of_atoms": 20.7, "zero_point_energy_mev_per_atom": 65.6}, "vibrations": {"method": "Our sums over the same harmonic r²SCAN+rVV10 modes and Allen–Feldman diffusivities of our DFT code, with the cells pooled. A participation ratio is 1 where all atoms share a mode's energy equally.", "known_error": "They weren't checked against measurements. In four cells of various glasses, VASP's wavenumbers agreed within about 5 cm⁻¹ (root mean square). So small a cell describes the lowest band poorly, and overstates a localised mode's participation ratio.", "columns": ["per cent of the modes", "their mean diffusivity in mm²/s", "per cent of the conductivity at 300 K", "their mean participation ratio at Γ", "per cent of the infrared intensity at Γ, by the Born charges of every cell"], "by_wavenumber_per_cm": {"0 to 50": [1.7, 0.91, 6.2, 0.17, 0.2], "50 to 100": [8.2, 0.491, 16.1, 0.26, 1.1], "100 to 150": [10.8, 0.431, 18.2, 0.31, 2.1], "150 to 200": [9.7, 0.394, 14.6, 0.38, 4.0], "200 to 250": [9.4, 0.306, 10.5, 0.39, 6.2], "250 to 300": [7.8, 0.228, 6.2, 0.38, 8.3], "300 to 350": [6.2, 0.2, 4.1, 0.28, 9.5], "350 to 400": [5.8, 0.206, 3.7, 0.23, 11.3], "400 to 450": [6.1, 0.235, 4.2, 0.25, 12.5], "450 to 500": [6.6, 0.269, 4.7, 0.27, 13.0], "500 to 550": [6.0, 0.266, 3.9, 0.28, 9.4], "550 to 600": [5.7, 0.23, 2.9, 0.24, 8.3], "600 to 650": [5.5, 0.22, 2.5, 0.22, 6.0], "650 to 700": [4.9, 0.167, 1.5, 0.17, 3.9], "700 to 750": [3.4, 0.092, 0.5, 0.1, 2.2], "750 to 800": [1.8, 0.042, 0.1, 0.05, 1.6], "800 to 850": [0.4, 0.022, 0.0, 0.03, 0.4]}}, "dielectric_response": {"method": "Perturbation theory in r²SCAN+rVV10 by our DFT code, on a shifted 2×2×2 mesh, with the ions' part from the harmonic modes at Γ. One soft mode can dominate that part in a cell, so these are medians over every cell.", "known_error": "These weren't themselves checked against measurements. In 356 oxide cells both constants were a median 2% above those of a method in VASP, whose static constant erred by about 25% against measured oxides. That one was 1.6 to 1.8 times too high for five of nine films with much La or Zr, and only 0.4 to 0.6 of the four highest measured constants, those of Nb₂O₅, SrTa₂O₆, LaLuO₃ and a bismuth borate.", "electronic_dielectric_constant": 4.33, "static_dielectric_constant": 15.1, "mean_born_charges_e": {"In": 3.36, "O": -2.1, "Sn": 4.05}}, "notes_on_the_results": {"remarks": ["2 of the 6 melts showed Bragg peaks at first, and ended amorphous only when cooled again, faster."]}, "run_times": ["r²SCAN+rVV10 relaxation, perturbation theory with a field and Allen–Feldman sums in our DFT code, 6 runs (98 to 103 atoms): 541 to 786 s each on 16 vCPUs (AMD EPYC)."]}